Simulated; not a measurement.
{"formula": "Li3ScBr4Cl2", "space_group": "C2", "property": "refractive index and optical absorption", "method": {"name": "r²SCAN by independent particles, moved to HSE06's gap, without excitons, local fields, phonons or spin–orbit coupling", "program": "dft", "known_error": "In our tests on 54 crystals with direct gaps over 1.2 eV, it missed the refractive index measured below the gap by 3% on average, while Abbe numbers were about a quarter too high, and absorption near the edge was often only half the measured."}, "notes": ["The onsets rest on HSE06's gap, which is too narrow in such halides, and leave out excitons, which lower a real edge and so take back part of that error. In our tests on five, that gap lay from 1.5 eV under the measured edge of absorption to 0.3 above it.", "Coordinates of k are in the reciprocal axes of the conventional cell.", "The remaining notes are on the crystal's structure and ground state.", "The gap of a halide in r²SCAN is typically 25 to 35% too narrow, by our tests."], "caution": "Some of these results are doubtful; see the notes after them.", "values": {"refractive_index_at_long_wavelengths": 1.82, "electronic_permittivity": 3.31, "refractive_index_at_589_nm": 1.86, "refractive_index_at_589_nm_by_polarisation": {"at 29° from c": 1.82, "at 49° from a": 1.87, "along b": 1.89}, "birefringence_at_long_wavelengths": 0.052, "birefringence_at_589_nm": 0.063, "abbe_number": 28, "onset_of_direct_absorption_at_1_per_μm_eV": 4.73, "onset_above_band_gap_eV": 0.14, "onset_of_direct_absorption_at_10_per_μm_eV": 4.93, "direct_absorption_at_589_nm_per_μm": 0, "efficiency_of_an_ideal_solar_cell_0.5_μm_thick_by_direct_absorption_percent": 0.0}, "structure": {"cell": {"a": 6.632, "b": 11.445, "c": 6.69, "beta": 109.83}, "sites": [["Li", "2a", 0, 0, 0], ["Li", "2a", 0, 0.3268, 0], ["Li", "2b", 0, 0.5284, 0.5], ["Sc", "2a", 0, 0.6657, 0], ["Br", "4c", 0.2377, 0.5017, 0.252], ["Br", "4c", 0.2461, 0.829, 0.239], ["Cl", "4c", 0.243, 0.6573, 0.7831]], "relaxed_in": "r²SCAN", "starting_structure": "a calculated one, made by putting other elements into a structure from the Materials Project or the Crystallography Open Database and relaxing it with the learned potential PET-OMat"}, "ground_state": {"method": "r²SCAN", "program": "dft", "energy_above_hull_meV_per_atom": 9, "magnetic_order": "none"}, "notes_on_the_results": {"notes": ["Every transition is moved up by 0.98 eV, which makes the least direct gap 4.59 eV, as in HSE06. That is also its band gap.", "The transition across r²SCAN's least direct gap, at the zone-boundary point k = (0, 1, 0), is forbidden or nearly so: its Kane energy 2|p|²/m is under 0.01 eV. The first transition at that point whose mean Kane energy is 1 eV or more lies 2.63 eV higher.", "Some polarisation reaches 1 per μm at 4.70 eV, and at 4.82 eV all of them do, a spread of 0.12 eV. The first polarisation lies at 50° from a and the last along b, 90° apart.", "Up to 12 eV, the mean ε₂, smoothed by 0.1 eV, has peaks of 2.8 at 5.1 eV, 2.8 at 6.5 eV, 2.6 at 7.3 eV and 4.7 at 10.0 eV.", "Spin–orbit coupling, which is left out, narrows the band gap by 0.06 eV, and may move the onsets by as much."]}, "run_times": {"this_property": ["HSE06 single point with band energies (10 atoms, 3×3×3 k-mesh, bands at 7 k-points): 31 s on 16 vCPUs (Intel Xeon).", "r²SCAN single point with independent-particle optics (10 atoms, 84 k-points, 81 bands, k·p interpolation between the k-points): 68 s on 4 vCPUs (Intel Xeon).", "r²SCAN single point with independent-particle optics (10 atoms, 84 k-points, 1 k-point for the optics, 28 empty bands): 35 s on 4 vCPUs (Intel Xeon).", "Together these used 15 vCPU-minutes."]}}